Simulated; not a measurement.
{"material": "amorphous Sc₂Si₂O₇ on monolayer MoS₂", "family": "amorphous insulators on monolayer channels", "design": {"channel": "MoS2", "host": "Si", "guest": "Sc", "share": 0.5, "nitrogen": 0}, "what": "one cell of amorphous Sc₂Si₂O₇", "formula": "Sc20O70Si20", "method": "Quenched from the melt with the learned potential PET-MAD, which also gave the vibrations, and relaxed with its cell in r²SCAN (our DFT code). The gap with vibrations is from one snapshot, so its difference from the gap at rest is noisy. A gap is at Γ. It passes over one filled level for every 20 anions, and up to as many empty ones that are spread over fewer than ten atoms. The optical permittivity is from r²SCAN in VASP.", "check_against_measurements": {"summary": "This method failed its check, against 20 barriers for holes by photoemission on MoS₂ and WS₂ of one or more layers. A change of insulator was 1.31 eV off (root mean square), where 0.5 was allowed and predicting no change gives 1.28. The values were 1.0 eV off, and the worst, one each of TiO₂ and ZnO, 2.5 eV. Three changes of channel on silica were 0.95 eV off, against 0.57. Six conduction edges by internal photoemission were from 0.4 eV too low to 1.4 eV too high. These figures are from before hydrogen was tethered to the anions in the melt. The channel's gap, which the barrier for electrons subtracts, is unchecked, as are the density, the permittivity and the bonds.", "properties": {}}, "caveats": ["By our own rule, a cell is partly crystallised if its cations' strongest Bragg peak is over half a perfect crystal's. Glassy ones have 0.15 to 0.4 of it, and some lie between.", "The hybrid's gaps of these glasses can miss those of real films by about 2 eV either way. Silica's is 9.9 eV against a measured 8.9 (Afanas'ev and Stesmans, 2000)."], "quench_ps": 13.8, "partly_crystallised": false, "density_g_cm3": 2.739, "optical_permittivity_zz": 2.879, "gap_ev": {"r2scan": 4.924, "hse06": 6.26, "dielectric_dependent_pbe0": 7.798, "dielectric_dependent_pbe0_with_vibrations": 7.525}, "cations": {"Sc": {"anions_around": 5.35, "median_bond_angstrom": 2.092}, "Si": {"anions_around": 4.05, "median_bond_angstrom": 1.627}}, "largest_force_left_ev_angstrom": 0.043, "structure_from_learned_potential": {"lattice_angstrom": [[11.648, 0.0, 0.0], [0.0, 11.648, 0.0], [0.0, 0.0, 11.648]], "sites_fractional": [["O", 0.0042, 0.0499, 0.2692], ["O", 0.395, 0.3351, 0.0141], ["O", 0.3705, 0.777, 0.0858], ["O", 0.2107, 0.8101, 0.9183], ["O", 0.4798, 0.3492, 0.3891], ["Sc", 0.0596, 0.8843, 0.908], ["O", 0.1808, 0.3668, 0.0711], ["O", 0.6913, 0.5568, 0.3241], ["O", 0.5872, 0.3474, 0.1855], ["Si", 0.02, 0.4086, 0.3393], ["O", 0.6352, 0.822, 0.96], ["Sc", 0.5865, 0.4212, 0.0309], ["O", 0.6869, 0.0113, 0.1551], ["O", 0.2582, 0.9229, 0.477], ["Sc", 0.556, 0.299, 0.7317], ["O", 0.2982, 0.3799, 0.5007], ["Sc", 0.3799, 0.0466, 0.4869], ["Si", 0.729, 0.4886, 0.8271], ["Sc", 0.6671, 0.7429, 0.8056], ["Si", 0.846, 0.9268, 0.7339], ["Sc", 0.513, 0.5917, 0.6291], ["O", 0.8204, 0.4956, 0.5109], ["O", 0.0033, 0.2478, 0.9038], ["Sc", 0.0295, 0.145, 0.7235], ["O", 0.8897, 0.4443, 0.306], ["O", 0.5903, 0.4429, 0.8286], ["O", 0.0361, 0.2748, 0.2935], ["O", 0.0449, 0.4002, 0.4753], ["O", 0.9524, 0.979, 0.6655], ["O", 0.0659, 0.3041, 0.6656], ["O", 0.0927, 0.1302, 0.0814], ["Sc", 0.6387, 0.8808, 0.564], ["O", 0.3034, 0.1941, 0.1717], ["O", 0.705, 0.3416, 0.389], ["O", 0.4709, 0.5924, 0.4644], ["O", 0.9656, 0.5486, 0.0255], ["Si", 0.8956, 0.6495, 0.9661], ["Si", 0.4268, 0.3261, 0.5211], ["Si", 0.9523, 0.1664, 0.3228], ["O", 0.3642, 0.5891, 0.6973], ["Si", 0.0521, 0.6755, 0.7457], ["O", 0.2133, 0.6546, 0.1052], ["O", 0.7245, 0.9993, 0.7039], ["O", 0.062, 0.8746, 0.4177], ["O", 0.4253, 0.241, 0.8089], ["Si", 0.1056, 0.1671, 0.9488], ["O", 0.1068, 0.495, 0.2775], ["Sc", 0.5845, 0.9811, 0.3139], ["Si", 0.3023, 0.3266, 0.1253], ["O", 0.5046, 0.4062, 0.6046], ["O", 0.1424, 0.0981, 0.5998], ["O", 0.7584, 0.2089, 0.0436], ["O", 0.9194, 0.1679, 0.4561], ["Si", 0.1856, 0.8945, 0.3589], ["Sc", 0.0998, 0.9268, 0.5754], ["O", 0.865, 0.9209, 0.8715], ["Si", 0.2923, 0.1062, 0.2775], ["Si", 0.7743, 0.4647, 0.3809], ["Sc", 0.5801, 0.6758, 0.3597], ["O", 0.0577, 0.9041, 0.0765], ["O", 0.8629, 0.1734, 0.7432], ["O", 0.0897, 0.0507, 0.8667], ["Si", 0.7324, 0.1415, 0.7166], ["Si", 0.2773, 0.7195, 0.9902], ["O", 0.8531, 0.7509, 0.0495], ["Si", 0.3332, 0.3004, 0.8883], ["O", 0.4019, 0.6366, 0.26], ["O", 0.886, 0.035, 0.0878], ["O", 0.1516, 0.5851, 0.7799], ["Si", 0.2854, 0.5508, 0.8002], ["Sc", 0.1578, 0.2599, 0.5208], ["O", 0.5813, 0.8094, 0.2444], ["O", 0.6768, 0.1983, 0.604], ["Sc", 0.3604, 0.4929, 0.3644], ["O", 0.6038, 0.1644, 0.3347], ["O", 0.7477, 0.4189, 0.9564], ["O", 0.2324, 0.2097, 0.9146], ["Sc", 0.7779, 0.8967, 0.0266], ["Sc", 0.8001, 0.6495, 0.5898], ["Si", 0.7783, 0.116, 0.1393], ["Sc", 0.1047, 0.5079, 0.1101], ["Sc", 0.8285, 0.2746, 0.9024], ["Sc", 0.5516, 0.7404, 0.0884], ["O", 0.2322, 0.7794, 0.2934], ["O", 0.9644, 0.6041, 0.6616], ["O", 0.9862, 0.7104, 0.8696], ["O", 0.2844, 0.4158, 0.8288], ["Sc", 0.9522, 0.4251, 0.6292], ["O", 0.6695, 0.1991, 0.8249], ["O", 0.2093, 0.9928, 0.2584], ["Si", 0.0218, 0.0228, 0.1335], ["O", 0.7128, 0.9887, 0.437], ["O", 0.5058, 0.933, 0.4802], ["O", 0.4146, 0.0463, 0.311], ["O", 0.0921, 0.7988, 0.6994], ["Sc", 0.7429, 0.1539, 0.4466], ["O", 0.7987, 0.8018, 0.6897], ["O", 0.6884, 0.5855, 0.707], ["O", 0.784, 0.6152, 0.8842], ["O", 0.6849, 0.7298, 0.4902], ["Si", 0.5904, 0.3008, 0.3124], ["O", 0.8262, 0.4111, 0.7574], ["O", 0.3315, 0.6165, 0.9177], ["Si", 0.3064, 0.713, 0.2014], ["O", 0.2539, 0.1648, 0.3981], ["O", 0.8241, 0.1734, 0.2604], ["O", 0.571, 0.5827, 0.058], ["O", 0.5573, 0.7707, 0.688], ["O", 0.4306, 0.196, 0.5644], ["O", 0.338, 0.4164, 0.2212]]}, "structure_after_r2scan": {"lattice_angstrom": [[11.885, -0.307, 0.289], [-0.307, 11.458, -0.012], [0.289, -0.012, 11.503]], "sites_fractional": [["O", 0.0066, 0.0466, 0.2769], ["O", 0.3903, 0.3395, 0.0107], ["O", 0.3542, 0.7889, 0.0856], ["O", 0.2106, 0.8288, 0.9107], ["O", 0.4878, 0.3503, 0.3875], ["Sc", 0.0579, 0.8867, 0.9073], ["O", 0.1817, 0.3625, 0.076], ["O", 0.7312, 0.5605, 0.315], ["O", 0.5947, 0.3336, 0.1826], ["Si", 0.0345, 0.4112, 0.337], ["O", 0.6272, 0.8074, 0.9716], ["Sc", 0.5792, 0.4136, 0.0313], ["O", 0.6853, 0.0132, 0.1612], ["O", 0.2519, 0.9189, 0.4751], ["Sc", 0.5588, 0.2986, 0.7292], ["O", 0.3082, 0.382, 0.5034], ["Sc", 0.3794, 0.0453, 0.4847], ["Si", 0.7267, 0.4868, 0.8281], ["Sc", 0.6625, 0.7365, 0.8124], ["Si", 0.8401, 0.9268, 0.7425], ["Sc", 0.5212, 0.5986, 0.6154], ["O", 0.8322, 0.4948, 0.5082], ["O", 0.0058, 0.2589, 0.9006], ["Sc", 0.0229, 0.1524, 0.7232], ["O", 0.9049, 0.4245, 0.3047], ["O", 0.5894, 0.4398, 0.8354], ["O", 0.0549, 0.2709, 0.3077], ["O", 0.0612, 0.4187, 0.472], ["O", 0.9483, 0.9822, 0.6713], ["O", 0.0619, 0.311, 0.6578], ["O", 0.0794, 0.1364, 0.0814], ["Sc", 0.6337, 0.8832, 0.568], ["O", 0.3004, 0.1823, 0.1613], ["O", 0.708, 0.3424, 0.3877], ["O", 0.4932, 0.5941, 0.4429], ["O", 0.9533, 0.5366, 0.0196], ["Si", 0.8891, 0.6435, 0.9702], ["Si", 0.4317, 0.3287, 0.5219], ["Si", 0.958, 0.1646, 0.3305], ["O", 0.3665, 0.5917, 0.6776], ["Si", 0.0546, 0.6793, 0.7484], ["O", 0.1984, 0.6564, 0.086], ["O", 0.7226, 0.996, 0.712], ["O", 0.0545, 0.8747, 0.4259], ["O", 0.4173, 0.2526, 0.8], ["Si", 0.0985, 0.1752, 0.9472], ["O", 0.1099, 0.5031, 0.2596], ["Sc", 0.5809, 0.9778, 0.3153], ["Si", 0.2978, 0.3201, 0.1258], ["O", 0.5115, 0.4107, 0.6036], ["O", 0.1386, 0.1074, 0.5968], ["O", 0.7835, 0.2025, 0.0461], ["O", 0.915, 0.1703, 0.4643], ["Si", 0.1772, 0.8878, 0.3608], ["Sc", 0.0962, 0.934, 0.5797], ["O", 0.8526, 0.917, 0.881], ["Si", 0.2966, 0.099, 0.2741], ["Si", 0.7925, 0.4606, 0.3773], ["Sc", 0.6212, 0.6744, 0.3532], ["O", 0.0598, 0.9025, 0.0784], ["O", 0.8575, 0.1763, 0.7502], ["O", 0.0782, 0.057, 0.865], ["Si", 0.7289, 0.1413, 0.7254], ["Si", 0.2726, 0.7375, 0.9795], ["O", 0.8481, 0.742, 0.0592], ["Si", 0.3287, 0.3115, 0.8845], ["O", 0.3757, 0.635, 0.2428], ["O", 0.8849, 0.0164, 0.1032], ["O", 0.1562, 0.5958, 0.7763], ["Si", 0.2882, 0.5652, 0.79], ["Sc", 0.1614, 0.2665, 0.5117], ["O", 0.588, 0.803, 0.2422], ["O", 0.6788, 0.1935, 0.6098], ["Sc", 0.3724, 0.4956, 0.3587], ["O", 0.6046, 0.1597, 0.3434], ["O", 0.741, 0.4172, 0.9584], ["O", 0.226, 0.2161, 0.9076], ["Sc", 0.7659, 0.8823, 0.0409], ["Sc", 0.8057, 0.6502, 0.5927], ["Si", 0.7888, 0.1105, 0.1455], ["Sc", 0.0949, 0.5004, 0.092], ["Sc", 0.8325, 0.2829, 0.9031], ["Sc", 0.5249, 0.7287, 0.0993], ["O", 0.207, 0.7669, 0.2935], ["O", 0.969, 0.609, 0.6627], ["O", 0.9867, 0.7085, 0.8754], ["O", 0.2838, 0.4314, 0.8342], ["Sc", 0.9557, 0.4301, 0.6239], ["O", 0.6618, 0.201, 0.8318], ["O", 0.2085, 0.9855, 0.2585], ["Si", 0.019, 0.0184, 0.1383], ["O", 0.7112, 0.9841, 0.4339], ["O", 0.5034, 0.9344, 0.4861], ["O", 0.4145, 0.0391, 0.3039], ["O", 0.0925, 0.8097, 0.7077], ["Sc", 0.7425, 0.1533, 0.447], ["O", 0.7972, 0.7989, 0.6955], ["O", 0.6875, 0.5828, 0.7066], ["O", 0.7818, 0.6157, 0.884], ["O", 0.6898, 0.7271, 0.4993], ["Si", 0.5959, 0.2968, 0.3138], ["O", 0.8236, 0.4141, 0.7541], ["O", 0.3372, 0.6447, 0.8996], ["Si", 0.2807, 0.7089, 0.1934], ["O", 0.2641, 0.1627, 0.3964], ["O", 0.8354, 0.1718, 0.2657], ["O", 0.5611, 0.573, 0.0745], ["O", 0.5588, 0.7672, 0.6941], ["O", 0.4334, 0.1963, 0.5637], ["O", 0.3373, 0.3989, 0.2304]]}, "run_times": ["r²SCAN and HSE06 on the channel in our DFT code, 2 runs (3 to 12 atoms): 8 to 30 s each on 16 vCPUs (AMD EPYC, Intel Xeon).", "melt, quench and vibrations of the glass with PET-MAD, 6 runs (110 atoms): 1,724 to 2,504 s each on 4 vCPUs (AMD EPYC).", "r²SCAN relaxation of the glass in our DFT code, 6 runs (110 atoms): 144 to 370 s each on 16 vCPUs (AMD EPYC, Intel Xeon).", "levels of the glass in our DFT code, once with HSE06 and twice with dielectric-dependent PBE0, 6 runs (110 atoms): 204 to 1,012 s each on 16 vCPUs (AMD EPYC).", "melt and quench of the film with PET-MAD, 16 runs (133 atoms): 1,835 to 2,863 s each on 4 vCPUs (AMD EPYC).", "relaxation of the sheet on the film with PET-MAD and D3, 16 runs (169 atoms): 465 to 629 s each on 4 vCPUs (AMD EPYC).", "r²SCAN+rVV10 relaxation of the stack in our DFT code, 16 runs (169 atoms): 57 to 307 s each on 16 vCPUs (AMD EPYC, Intel Xeon)."]}